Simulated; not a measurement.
{"formula": "MgAl2H8", "space_group": "P-3m1", "property": "lattice thermal conductivity", "of": {"temperature_K": 300}, "method": {"name": "harmonic phonons by finite displacements in r²SCAN+rVV10", "program": "Our DFT code for the forces and phonopy 4.13 for the interpolation, with our own scripts for the force constants and sums", "known_error": "In our tests of r²SCAN, 11 of 136 crystals with a measured structure had an imaginary mode, and in 7 crystals whose lowest mode was at 20i to 73i cm⁻¹, VASP's lay within 9 cm⁻¹ of it."}, "notes": ["The remaining notes are on the crystal's structure and ground state.", "The gap in r²SCAN+rVV10 is typically 20 to 30% too narrow, by our tests."], "caution": "Some of these results are doubtful; see the notes after them.", "structure": {"cell": {"a": 5.203, "c": 5.719}, "sites": [["Mg", "1a", 0, 0, 0], ["Al", "2d", "1/3", "2/3", 0.3024], ["H", "2d", "1/3", "2/3", 0.582], ["H", "6i", 0.1675, 0.8325, 0.1959]], "relaxed_in": "r²SCAN+rVV10", "starting_structure": "a calculated one from the Materials Project"}, "values": {"conductivity_W_per_m_K": null}, "ground_state": {"method": "r²SCAN+rVV10", "program": "our DFT code", "energy_above_hull_meV_per_atom": 56, "magnetic_order": "none"}, "notes_on_the_results": {"notes": ["No conductivity was calculated, since the Boltzmann equation needs every phonon to be real.", "There are imaginary modes at 4 of the 8 wavevectors that were calculated. The lowest calculated mode is 74i cm⁻¹ at Γ. It has 60% of its kinetic energy on H and 40% on Al. H moves furthest. So the crystal would distort at 0 K, unless zero-point motion prevents it. Heat can make such a structure stable, which harmonic phonons can't show."]}, "run_times": {"this_property": ["Our DFT code, r²SCAN+rVV10 single point (11 atoms, 144 k-points): 7 s on 4 vCPUs (AMD EPYC).", "Our DFT code, r²SCAN+rVV10 single point, 64 runs: from 4 s (11 atoms, 144 k-points) to 21 s (66 atoms, 24 k-points) on 16 vCPUs, summing to 11 min.", "Our DFT code, r²SCAN DFPT permittivity and Born charges with their ground state (11 atoms, 100 k-points, further k-points of its own for the field's response): 8 s on 16 vCPUs (AMD EPYC).", "phonopy, phonon spectrum and thermal properties from given force constants (11 atoms): 12 s on 4 vCPUs (Intel Xeon).", "phonopy, phonon density of states from given force constants (11 atoms): 4 s on 4 vCPUs (Intel Xeon).", "Together these used 3.0 vCPU-hours."]}}